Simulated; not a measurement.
{"material": "GaN with Ca on 16.7% of the cation sites and Zr on 16.7% of the cation sites, as a (0001) film at 0% biaxial strain", "wanted": "its permittivity, stiffness and piezoelectric constants", "series": ["GaN with 8 X on cation sites and 8 Zr on cation sites, in a cell of 48 formula units, as a film at 0% strain: the element X changes", "GaN with 8 Ca on cation sites and 8 X on cation sites, in a cell of 48 formula units, as a film at 0% strain: the element X changes", "GaN with n Ca on cation sites and n Zr on cation sites, in a cell of 48 formula units, as a film at 0% strain: the number n changes", "GaN with 8 Ca on cation sites and 8 Zr on cation sites, in a cell of 48 formula units, as a film: the strain changes"], "method": "Plane-wave PAW DFT in our DFT code, at 0 K, in a neutral periodic cell of 48 formula units, Ga32Ca8Zr8N48, with a smooth cutoff centred at 570 eV (510 in HSE06). Structures were searched with the learned potential PET-MAD, and relaxed on the forces of r²SCAN+rVV10. The cations are in one fixed quasi-random arrangement. The film is a bulk cell with no surfaces, whose plane is held at this strain from the same composition's stress-free wurtzite phase (positive is tensile). Its height is free. Values in r²SCAN, PBEsol and LDA are each relaxed again in that functional, on its own lattice. Gaps are between the last filled and the first empty level on four k-points that include Γ, after a search for lower electronic states, and HSE06's are on the r²SCAN+rVV10 structures. Optical permittivities and Born charges are by perturbation theory, on k-points that our DFT code refines. The ions' harmonic response, the stiffness and the Berry phases are by finite differences on a shifted 2×2×2 k-mesh.", "definitions": "Permittivities are relative and at fixed strain, stiffnesses are at fixed field, and piezoelectric constants are the proper ones. All are those of one domain, with no part from moving walls, hopping defects or a change of phase. Axis 3 is c, from a cation to the anion that it bonds along c, and the tensors are averaged about it. d33f = e33/C33 and e31f = e31 − e33·C13/C33 are a clamped film's, kt² = e33²/(e33² + ε₀·ε33·C33), and the sound speed is the longitudinal one at open circuit. Stiffnesses are the slopes of the stress in the strained state, and C13 is that of σ3. The effective polar frequency is that at which one vibration with all the Born charges' strength would give the ions' part of the permittivity. The shifts are means along axis 3, for a field or a strain along it, and linearity is tested only there. Coordinations are Hoppe's effective ones.", "known_errors": ["Mean errors of r²SCAN+rVV10 against measurements at room temperature, with marks that were set beforehand: undoped wurtzites' stiffness, 5% on 15 values (mark 10%); undoped wurtzites' piezoelectric constants, 17% on 6 values (mark 20%); undoped wurtzites' static permittivity, 8% on 5 values (mark 15%); d33 in wurtzite alloys other than AlScN, 57% on 4 values (mark 30%), which misses; their gain in d33, 37% on 6 changes with doping (mark 50%); wurtzites' optical permittivity, 12% on 11 values (mark 10%) and 37% on 5 changes with doping (mark 50%), which misses.", "For GaN alone, the sizes were off by these amounts: static permittivity +0 to +1% (2 values); stiffness −2 to +5% (5 values); optical permittivity +1% (1 value).", "Most alloys' measured values are films' or resonators', and laboratories differ by up to about half, so that error may not all be the method's. Strained films, GaN's piezoelectric constants and hosts other than AlN, GaN and ZnO weren't checked against measurements.", "Against denser k-meshes, in three alloys, the semilocal permittivities, stiffnesses and e33 moved by 0.2% at most, and the shears' e by under 2%.", "In 8 polar cells VASP, along our DFT code's patterns of shifts, differed on average by 12.6% in the ions' part of ε33, 1.2% in e33 and 0.3% in C33.", "In 12 nitride alloys, the standard deviation between two or three quasi-random arrangements was 0 to 8% in e33, 1 to 12% in d33f and 0 to 5% in ε33."], "phases": {"wurtzite": {"static_permittivity_33": {"r²SCAN+rVV10": 14.35, "r²SCAN": 14.63, "PBEsol": 15.21, "LDA": 14.66}, "static_permittivity_11": {"r²SCAN+rVV10": 11.59, "r²SCAN": 11.64, "PBEsol": 12.26, "LDA": 11.94}, "optical_permittivity_33": {"r²SCAN+rVV10": 6.06, "r²SCAN": 6.03, "PBEsol": 6.66, "LDA": 6.55}, "optical_permittivity_11": {"r²SCAN+rVV10": 5.96, "r²SCAN": 5.93, "PBEsol": 6.53, "LDA": 6.43}, "e33_C_per_m2": {"r²SCAN+rVV10": 1.5, "r²SCAN": 1.37, "PBEsol": 1.48, "LDA": 1.63}, "e31_C_per_m2": {"r²SCAN+rVV10": -0.61, "r²SCAN": -0.59, "PBEsol": -0.59, "LDA": -0.64}, "e15_C_per_m2": {"r²SCAN+rVV10": -0.31, "r²SCAN": -0.28, "PBEsol": -0.3, "LDA": -0.33}, "d33f_pm_per_V": {"r²SCAN+rVV10": 6.95, "r²SCAN": 6.38, "PBEsol": 7.24, "LDA": 7.6}, "e31f_C_per_m2": {"r²SCAN+rVV10": -1.4, "r²SCAN": -1.28, "PBEsol": -1.37, "LDA": -1.54}, "thickness_coupling_kt2_percent": {"r²SCAN+rVV10": 7.6, "r²SCAN": 6.3, "PBEsol": 7.4, "LDA": 8.7}, "C33_GPa": {"r²SCAN+rVV10": 216, "r²SCAN": 215, "PBEsol": 204, "LDA": 214}, "C11_GPa": {"r²SCAN+rVV10": 242, "r²SCAN": 240, "PBEsol": 231, "LDA": 245}, "C12_GPa": {"r²SCAN+rVV10": 126, "r²SCAN": 121, "PBEsol": 119, "LDA": 130}, "C13_GPa": {"r²SCAN+rVV10": 113, "r²SCAN": 108, "PBEsol": 108, "LDA": 118}, "C44_GPa": {"r²SCAN+rVV10": 64, "r²SCAN": 65, "PBEsol": 61, "LDA": 63}, "sound_speed_along_c_km_per_s": {"r²SCAN+rVV10": 6.63, "r²SCAN": 6.61, "PBEsol": 6.45, "LDA": 6.56}, "gap_eV": {"r²SCAN+rVV10": 1.7, "r²SCAN": 1.71, "PBEsol": 1.32, "LDA": 1.46, "HSE06": 2.49}, "lattice_constants_A": {"r²SCAN+rVV10": [3.356, 5.291], "r²SCAN": [3.363, 5.307], "PBEsol": [3.356, 5.292], "LDA": [3.325, 5.239]}, "what_explains_them_in_r²SCAN+rVV10": {"c_over_a": 1.577, "mean_u": 0.3861, "least_and_most_buckling_of_a_column_A": [0.31, 0.75], "volume_per_cation_site_A3": 25.8, "density_g_per_cm3": 5.302, "by_element": {"Ga": {"coordination": 3.9, "bond_A": 1.963, "bader_charge_e": 1.63, "born_charge_11_33_e": [2.73, 2.81], "shift_against_N_pm_per_MV_per_cm": 0.33, "shift_against_N_pm_per_percent_of_strain": 0.7}, "Ca": {"coordination": 4.0, "bond_A": 2.289, "bader_charge_e": 1.45, "born_charge_11_33_e": [2.2, 2.31], "shift_against_N_pm_per_MV_per_cm": 0.52, "shift_against_N_pm_per_percent_of_strain": 2.67}, "Zr": {"coordination": 4.0, "bond_A": 2.069, "bader_charge_e": 2.27, "born_charge_11_33_e": [3.81, 4.11], "shift_against_N_pm_per_MV_per_cm": 0.49, "shift_against_N_pm_per_percent_of_strain": 2.03}, "N": {"coordination": 3.6, "bond_A": 1.998, "bader_charge_e": -1.7, "born_charge_11_33_e": [-2.82, -2.94]}}, "mean_stress_in_the_plane_GPa": 0.0, "effective_polar_frequency_11_33_per_cm": [490, 420], "ions'_part_of_the_permittivity_33": {"linear": 8.29, "between fields of ±1 MV/cm": 8.31}, "with_the_ions_clamped": {"e33_C_per_m2": -0.82, "C33_GPa": 348}, "ions'_part_of_e33_C_per_m2": {"linear": 2.31, "between strains of ±0.5%": 2.31}}}}, "changes": {"from": "GaN with Ca on 16.7% of the cation sites and Zr on 16.7% of the cation sites, stress-free", "the wurtzite phase's static permittivity along c": {"r²SCAN+rVV10": 0.0, "r²SCAN": 0.0, "PBEsol": 0.0, "LDA": 0.0, "methods_agree_on_the_sign": "too close to tell"}, "the wurtzite phase's e33, in C/m²": {"r²SCAN+rVV10": 0.0, "r²SCAN": 0.0, "PBEsol": 0.0, "LDA": 0.01, "methods_agree_on_the_sign": "too close to tell"}, "the wurtzite phase's d33 with its plane clamped, in pm/V": {"r²SCAN+rVV10": 0.01, "r²SCAN": 0.01, "PBEsol": 0.0, "LDA": 0.03, "methods_agree_on_the_sign": "too close to tell"}, "the wurtzite phase's thickness coupling kt², in %": {"r²SCAN+rVV10": 0.0, "r²SCAN": 0.0, "PBEsol": 0.0, "LDA": 0.1, "methods_agree_on_the_sign": "too close to tell"}, "the wurtzite phase's C33, in GPa": {"r²SCAN+rVV10": 0, "r²SCAN": 0, "PBEsol": 0, "LDA": 0, "methods_agree_on_the_sign": "too close to tell"}}, "r²SCAN+rVV10_structure_of_the_wurtzite_phase": {"cell_A": [[10.067, 0.0, 0.0], [0.0, 11.624, 0.0], [0.0, 0.0, 10.582]], "fractional_positions": {"Ga": "0.9980 0.0102 0.9963; 0.1686 0.2417 0.0010; 0.0023 0.1568 0.2491; 0.9941 0.0076 0.5039; 0.1551 0.2579 0.5031; 0.9968 0.1715 0.7488; 0.1619 0.4152 0.7456; 0.9865 0.6710 0.2623; 0.1587 0.9287 0.2578; 0.9923 0.4969 0.5145; 0.9899 0.6689 0.7418; 0.1606 0.9193 0.7484; 0.3300 0.1658 0.2617; 0.5082 0.4062 0.2617; 0.5106 0.2489 0.5016; 0.3345 0.4973 0.0160; 0.5034 0.7410 0.9966; 0.5134 0.9233 0.2615; 0.5184 0.7530 0.5041; 0.5067 0.9039 0.7460; 0.8351 0.2445 0.9926; 0.6714 0.1574 0.2590; 0.6749 0.9973 0.5060; 0.8345 0.2443 0.5043; 0.6723 0.1656 0.7411; 0.8313 0.4115 0.7453; 0.6581 0.4947 0.9970; 0.8351 0.9228 0.2599; 0.6790 0.4997 0.5066; 0.8299 0.7563 0.5103; 0.6730 0.6646 0.7461; 0.8420 0.9270 0.7479", "Ca": "0.1635 0.4048 0.2384; 0.3383 0.9950 0.0023; 0.3412 0.0023 0.4843; 0.3288 0.1588 0.7328; 0.5066 0.4182 0.7458; 0.3353 0.6812 0.7631; 0.6670 0.0039 0.9882; 0.8170 0.7603 0.9822", "Zr": "0.9943 0.4969 0.9832; 0.1469 0.7577 0.0103; 0.1566 0.7538 0.4959; 0.5020 0.2540 0.0068; 0.3393 0.6731 0.2349; 0.3306 0.4948 0.4925; 0.8325 0.4076 0.2495; 0.6732 0.6670 0.2513", "N": "0.9964 0.9982 0.1880; 0.1654 0.2187 0.1827; 0.9969 0.1684 0.4363; 0.1480 0.4225 0.4511; 0.0039 0.0105 0.6867; 0.1398 0.2627 0.6848; 0.0024 0.1744 0.9370; 0.1747 0.4133 0.9539; 0.9781 0.5170 0.1799; 0.1504 0.7553 0.2122; 0.9831 0.6585 0.4476; 0.1376 0.9171 0.4369; 0.9953 0.5009 0.7041; 0.1385 0.7585 0.6858; 0.0042 0.6611 0.9260; 0.1467 0.9154 0.9359; 0.3379 0.9963 0.2309; 0.5056 0.2439 0.2085; 0.3293 0.2035 0.4421; 0.5206 0.4165 0.4466; 0.3340 0.9633 0.6981; 0.5216 0.2385 0.6770; 0.3347 0.1834 0.9476; 0.4913 0.4237 0.9644; 0.3577 0.4998 0.2097; 0.5121 0.7613 0.1889; 0.3427 0.6747 0.4380; 0.5332 0.9036 0.4391; 0.3101 0.4981 0.6790; 0.5271 0.7473 0.6795; 0.3234 0.6649 0.9973; 0.5058 0.8844 0.9257; 0.6727 0.0006 0.2063; 0.8363 0.2383 0.1839; 0.6742 0.1635 0.4420; 0.8369 0.4116 0.4456; 0.6730 0.9993 0.6922; 0.8354 0.2501 0.6882; 0.6719 0.1903 0.9249; 0.8196 0.4106 0.9388; 0.6637 0.4915 0.1895; 0.8365 0.7594 0.2059; 0.6771 0.6623 0.4446; 0.8382 0.9180 0.4479; 0.6961 0.5104 0.6833; 0.8330 0.7565 0.6968; 0.6423 0.6447 0.9318; 0.8556 0.9360 0.9238"}}, "run_times": ["one phase's search with PET-MAD, and its r²SCAN+rVV10 relaxations in our DFT code, 2 runs (96 atoms): 200 to 273 s each on 8 vCPUs (AMD EPYC).", "one phase's r²SCAN+rVV10 relaxations in our DFT code as a clamped film, with starts and steps from PET-MAD (96 atoms): 252 s on 8 vCPUs (Intel Xeon).", "r²SCAN+rVV10 relaxations and responses to fields and strains, for 1 phase, in our DFT code (96 atoms): 3,041 s on 16 vCPUs (Intel Xeon).", "the phases relaxed again in r²SCAN, in our DFT code, with steps from PET-MAD (96 atoms): 227 s on 8 vCPUs (Intel Xeon).", "r²SCAN relaxations and responses to fields and strains, for 1 phase, in our DFT code (96 atoms): 95 s on one H100.", "the phases relaxed again in PBEsol, in our DFT code, with steps from PET-MAD (96 atoms): 233 s on 8 vCPUs (Intel Xeon).", "PBEsol relaxations and responses to fields and strains, for 1 phase, in our DFT code (96 atoms): 104 s on one H100.", "the phases relaxed again in LDA, in our DFT code, with steps from PET-MAD (96 atoms): 219 s on 8 vCPUs (Intel Xeon).", "LDA relaxations and responses to fields and strains, for 1 phase, in our DFT code (96 atoms): 69 s on one H100.", "HSE06 single points in our DFT code, with a search for lower electronic states (96 atoms): 13 s on one H100."]}